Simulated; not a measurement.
{"formula": "V3Ga", "space_group": "Pm-3n", "property": "surface energy and work function", "of": {"face": "(1 1 0)", "terminations": ["half a plane of V, with V at 0.78 Å beneath it as cut", "half a plane of V, with 2 Ga at 0.88 Å beneath it as cut"]}, "method": {"name": "r²SCAN on a slab", "program": "dft", "known_error": "In our r²SCAN tests on four faces of Fe and Ni, work functions were 0.25 to 1.0 eV too low, and Fe's mean surface energy matched measurement; other magnets' are untested."}, "notes": ["Those differ slightly, which adds to the error of any difference between the runs, and can by itself fail a check.", "The surface stress is rough: in our test on one face of a metal, it went from 0.8 to 1.9 N/m with the mesh and the thickness.", "The moments are sizes, for each element's outermost atoms, however deep those lie. Each is within a sphere whose radius is about 0.4 of its atom's shortest bond, so a change in that bond at the face changes the value by that alone.", "The cut leaves half of one plane on each side, and a face that ends in a whole plane can have very different values.", "The cut breaks 36.7 V–V (2.41 to 3.05 Å) and 30.6 V–Ga (2.67 to 2.72 Å) bonds per nm², for the two new faces together.", "The slab's two sides differ, so its energy and stress are their means, and any pair of numbers is in the order of the terminations.", "The slab is bare and stoichiometric. A learned potential (PET-OMat) chose its cut and starting positions, from which r²SCAN relaxed it, with its middle held. A reconstruction may have been missed, and no other thickness was tried.", "The remaining notes are on the crystal's structure and ground state.", "A real form can lie above another if it is made at high pressure or temperature. DFT can also misrank two forms, as r²SCAN puts rutile above anatase, and hcp Co above bcc.", "r²SCAN can give a metal moments that are too large, or that the real one lacks, and can choose the wrong order."], "caution": "Some of these results are doubtful; see the notes after them.", "structure": {"cell": {"a": 4.815}, "sites": [["V", "6c", 0.25, 0, 0.5], ["Ga", "2a", 0, 0, 0]], "relaxed_in": "r²SCAN", "starting_structure": "a calculated one from the Materials Project", "slab": {"atoms": 48, "thickness_A": 10.3, "surface_cell": {"a": 4.82, "b": 13.57, "gamma": 89.4}}}, "values": {"mean_surface_energy_J_per_m2": 2.46, "work_function_eV": [3.98, 4.15], "mean_tensile_surface_stress_averaged_over_directions_N_per_m": 1.5, "outer_atoms_move_out_from_slab_middle_A": [{"V": -0.03}, {"V": -0.3}], "moment_within_spheres_of_topmost_atoms_μB": [{"V": 1.89}, {"V": 1.64}], "their_moment_within_spheres_in_the_crystal_μB": [{"V": 1.19}, {"V": 1.19}]}, "ground_state": {"method": "r²SCAN", "program": "dft", "energy_above_hull_meV_per_atom": 29, "magnetic_order": "antiferromagnetic"}, "notes_on_the_results": {"notes": ["The slab was started in the crystal's magnetic order, and no other was tried, but the spins of some V atoms near a face turned over.", "Another cut of this face gives 2.47 J/m², as the mean of its two sides.", "Another cut of this face gives 2.46 J/m².", "The remaining notes are on the crystal's structure and ground state.", "The crystal lies 29 meV per atom above another structure of this formula, one from our own calculations in space group Fm-3m.", "In its magnetic order, a distortion strains the crystal by up to 0.8% and shifts atoms by up to 0.05 Å, which is averaged out in the structure that is given."]}, "run_times": {"this_property": ["The learned potential PET-OMat, first guess at the structure, which DFT may not use (8 atoms): 8 s on 4 vCPUs (Intel Xeon).", "The learned potential PET-OMat, screening and relaxations of candidate slabs, 3 runs (at most 96 atoms): from 49 s (1 face) to 2.5 min (8 faces) on 16 vCPUs, summing to 5.1 min.", "r²SCAN relaxation in a fixed cell, 4 runs (spin-polarised, cell with vacuum): from 2.1 min (24 atoms, 48 k-points, 6 steps) to 16 min (64 atoms, 24 k-points, 9 steps) on 16 vCPUs (AMD EPYC), summing to 34 min.", "r²SCAN single point, 12 runs (spin-polarised): from 66 s (8 atoms, 2,016 k-points) to 7.5 min (48 atoms, 48 k-points, cell with vacuum) on 16 vCPUs (AMD EPYC), summing to 45 min.", "r²SCAN single point (64 atoms, 40 k-points, spin-polarised, cell with vacuum): 5.7 min on 32 vCPUs (AMD EPYC).", "r²SCAN relaxation in a fixed cell, 3 runs (spin-polarised, cell with vacuum): from 32 min (24 atoms, 48 k-points, 9 steps) to 4.1 h (64 atoms, 24 k-points, 7 steps) on 16 vCPUs (AMD EPYC), summing to 7.6 h.", "Together these used 147 vCPU-hours.", "These runs were for 7 cuts of its faces together."]}}